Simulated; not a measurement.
{"formula": "C13H12BF2N3", "space_group": "P-1", "property": "Bader charges", "method": {"name": "r²SCAN+rVV10, with Bader's analysis of the density", "program": "our DFT code", "known_error": "In our tests on over 100 crystals, our DFT code's and VASP's mean charges of an element differed by 0.01 e in the median, and by about 0.3 e at most, in perchlorates, where our DFT code's match a calculation with all the electrons."}, "notes": ["Sites are numbered by element in the order of the structure's list, and are given only where an element's atoms differ by 0.05 e or more.", "A Bader charge is not an oxidation state: in a salt it's usually smaller, and in an alloy it also counts how the atoms share the space.", "Our own script averages the atoms' charges, and gives any maximum of the density on a bond between two like atoms of a non-metal or metalloid to those atoms."], "caution": "The crystal's structure or ground state is in some doubt; see the notes after the results.", "values": {"mean_charges_e": {"C": 0.14, "H": 0.07, "B": 2.42, "N": -1.11, "F": -0.86}, "charges_of_unlike_sites_e": {"C1": -0.04, "C2": -0.04, "C3": -0.04, "C4": -0.05, "C5": -0.01, "C6": 0.35, "C7": -0.04, "C8": 0.48, "C9": 0.01, "C10": 0.66, "C11": 0.03, "C12": 0.0, "C13": 0.46, "H1": 0.04, "H2": 0.06, "H3": 0.04, "H4": 0.06, "H5": 0.15, "H6": 0.04, "H7": 0.03, "H8": 0.1, "H9": 0.06, "H10": 0.1, "H11": 0.08, "H12": 0.08, "N1": -1.04, "N2": -1.53, "N3": -0.75}, "mean_basin_volumes_Å3": {"C": 10.3, "H": 6.1, "B": 1.2, "N": 12.5, "F": 15.5}}, "structure": {"cell": {"a": 7.326, "b": 8.293, "c": 10.753, "alpha": 69.72, "beta": 72.85, "gamma": 70.34}, "sites": [["C", "2i", 0.0289, 0.4797, 0.1982], ["C", "2i", 0.0368, 0.4506, 0.6911], ["C", "2i", 0.068, 0.6279, 0.8172], ["C", "2i", 0.2, 0.4928, 0.594], ["C", "2i", 0.2056, 0.1079, 0.458], ["C", "2i", 0.2349, 0.6683, 0.7206], ["C", "2i", 0.298, 0.6006, 0.6079], ["C", "2i", 0.3001, 0.1166, 0.9041], ["C", "2i", 0.3445, 0.8826, 0.273], ["C", "2i", 0.3946, 0.1086, 0.3551], ["C", "2i", 0.4053, 0.2274, 0.9016], ["C", "2i", 0.4136, 0.7724, 0.1889], ["C", "2i", 0.4563, 0.9933, 0.268], ["H", "2i", 0.0371, 0.6359, 0.3195], ["H", "2i", 0.0165, 0.6776, 0.9055], ["H", "2i", 0.0771, 0.1654, 0.4099], ["H", "2i", 0.1552, 0.5122, 0.1213], ["H", "2i", 0.1596, 0.1073, 0.9723], ["H", "2i", 0.1933, 0.1858, 0.5247], ["H", "2i", 0.2012, 0.9729, 0.5195], ["H", "2i", 0.2033, 0.886, 0.3423], ["H", "2i", 0.2521, 0.4421, 0.5058], ["H", "2i", 0.327, 0.688, 0.1913], ["H", "2i", 0.3473, 0.3119, 0.9691], ["H", "2i", 0.4235, 0.6345, 0.5317], ["B", "2i", 0.2372, 0.8846, 0.8397], ["N", "2i", 0.3336, 0.7772, 0.7361], ["N", "2i", 0.3685, 0.0086, 0.8219], ["N", "2i", 0.4953, 0.2133, 0.3521], ["F", "2i", 0.0484, 0.9911, 0.8217], ["F", "2i", 0.224, 0.7741, 0.9726]], "relaxed_in": "r²SCAN+rVV10", "starting_structure": "a measured one from the Crystallography Open Database"}, "ground_state": {"method": "r²SCAN+rVV10", "program": "our DFT code", "energy_above_hull_meV_per_atom": 213, "magnetic_order": "none"}, "notes_on_the_results": {"notes": ["The remaining notes are on the crystal's structure and ground state.", "Its volume ends 6% smaller than in the measured structure from which it began. The calculation leaves out thermal and zero-point expansion.", "In our tests on crystals of molecules, so narrow a gap in r²SCAN+rVV10 was typically 25 to 40% narrower than HSE06's, which may itself be too narrow."]}, "run_times": {"this_property": ["Our DFT code, r²SCAN+rVV10 single point with Bader charges (62 atoms, 75 k-points): 34 s on 16 vCPUs (AMD EPYC)."]}}